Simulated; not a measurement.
{"formula": "La4Mg3Co2", "space_group": "P2/m", "property": "plasma frequency and Fermi velocity", "method": {"name": "r²SCAN", "program": "The DFT code and BoltzTraP2 26.3.1", "known_error": "In our tests on 28 metals, its plasma frequencies missed the measured ones by 13% in the median and were mostly too high, most of all in the magnets Fe and FeSn, at 1.7 and 2.6 times the measured."}, "notes": ["BoltzTraP2 interpolated the bands from 6372 irreducible k-points. The sums over the Fermi surface are at 300 K, without spin–orbit coupling. The plasma frequency is Drude's, unscreened. All electrons are taken to have one mean free path λ, which isn't calculated. Correlations that make electrons heavier are left out.", "These are the figures of the magnetic order that is given, and can change much with that order.", "The remaining notes are on the crystal's structure and ground state.", "r²SCAN puts the magnetic metals Cr, Fe and Co too low in energy beside many of their compounds, so one that has been made can seem unstable, most of all where that element is among its competing phases.", "r²SCAN can give a metal moments that are too large, or that the real one lacks, and can choose the wrong order."], "caution": "The crystal's structure or ground state is in some doubt; see the notes after the results.", "structure": {"cell": {"a": 7.987, "b": 3.795, "c": 8.663, "beta": 110.04}, "sites": [["La", "2m", 0.0961, 0, 0.7192], ["La", "2m", 0.3952, 0, 0.1815], ["Mg", "1b", 0, 0.5, 0], ["Mg", "2n", 0.2998, 0.5, 0.4979], ["Co", "2n", 0.3527, 0.5, 0.902]], "relaxed_in": "r²SCAN", "starting_structure": "a calculated one, made by putting other elements into a structure from the Materials Project or the Crystallography Open Database and relaxing it with the learned potential PET-OMat"}, "values": {"plasma_frequency_eV": 2.03, "rms_fermi_velocity_1e5_m_per_s": 2.28, "resistivity_times_mean_free_path_1e-16_ohm_m2": 29.4, "lowest_plasma_frequency_eV": 1.66, "highest_plasma_frequency_eV": 2.24, "resistivity_times_mean_free_path_along_best_axis_1e-16_ohm_m2": 23.9, "resistivity_times_mean_free_path_along_worst_axis_1e-16_ohm_m2": 42.3}, "ground_state": {"method": "r²SCAN", "program": "dft", "energy_above_hull_meV_per_atom": 55, "magnetic_order": "antiferromagnetic", "kind_of_order_is_decided_in_this_method": false}, "notes_on_the_results": {"notes": ["The plasma frequency is 2.24 eV along b, 2.14 at 5° from a and 1.66 at 5° from the normal to the ab plane, with a root mean square of 2.03. On their own k-mesh, these sums have 0.83 states per eV and atom at the Fermi level.", "The resistivity times λ is 23.9 × 10⁻¹⁶ Ω m² along b, 27.5 at 4° from a and 42.3 at 4° from the normal to the ab plane, with a harmonic mean of 29.4.", "The remaining notes are on the crystal's structure and ground state.", "The magnetic order is undecided, since the lowest states are too close to rank with confidence."]}, "run_times": {"this_property": ["r²SCAN single point with band energies, 29 runs (18 atoms, 192 k-points, spin-polarised): from 63 s (bands at 49 k-points) to 3.0 min (bands at 460 k-points) on 16 vCPUs (AMD EPYC), summing to 63 min.", "BoltzTraP2, band interpolation and Boltzmann transport, 5 runs (18 atoms): from 5 s (24 bands, 49 irreducible k-points) to 48 s (24 bands, 2,301 irreducible k-points) on 4 vCPUs (AMD EPYC), summing to 73 s.", "BoltzTraP2, band interpolation and Boltzmann transport (18 atoms, 24 bands, 6,372 irreducible k-points): 1.7 min on 32 vCPUs (Intel Xeon).", "Together these used 18 vCPU-hours."]}}